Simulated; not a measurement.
{"formula": "Li3Mg2NbO6", "space_group": "Fddd", "property": "band gap", "method": {"name": "HSE06, without phonons or spin–orbit coupling, but for the values that name the coupling", "program": "dft"}, "notes": ["Coordinates of k are in the reciprocal axes of the conventional cell."], "structure": {"origin_choice": 2, "cell": {"a": 5.792, "b": 8.802, "c": 17.392}, "sites": [["Li", "8a", 0.125, 0.125, 0.125], ["Li", "16g", 0.125, 0.125, 0.457], ["Mg", "16g", 0.125, 0.125, 0.2893], ["Nb", "8b", 0.125, 0.125, 0.625], ["O", "16f", 0.125, 0.3983, 0.125], ["O", "32h", 0.119, 0.3617, 0.9558]], "relaxed_in": "r²SCAN", "starting_structure": "a calculated one from the Open Quantum Materials Database"}, "values": {"band_gap_eV": 5.26, "gap_type": "direct", "valence_top_at": "Γ", "conduction_bottom_at": "Γ", "least_direct_gap_eV": 5.26, "band_gap_with_spin_orbit_eV": 5.26}, "ground_state": {"method": "r²SCAN", "program": "dft", "energy_above_hull_meV_per_atom": 0, "band_gap_eV": 4.18, "magnetic_order": "none"}, "notes_on_the_results": {"notes": ["The valence bands are as high at the zone-boundary point k = (0, 0, 1), to within 0.01 eV.", "Spin–orbit coupling doesn't change the gap in r²SCAN on this structure, and so is taken not to change HSE06's."], "on_the_method": {"known_error": "In our tests on 35 oxides of early transition metals to which it gave over 4 eV, HSE06's gap was always wider than the measured one, mostly an edge of absorption, by 1.0 eV on average."}}, "run_times": {"this_property": ["HSE06 single point with band energies (24 atoms, 32 k-points, bands at 2 k-points): 21 s on 16 vCPUs (Intel Xeon).", "r²SCAN+SOC single point with band energies (24 atoms, 48 k-points, with a search for the band edges over many further k-points): 19 s on 16 vCPUs (Intel Xeon).", "Together these used 11 vCPU-minutes.", "Of these, the runs added for a study of the band edges with spin–orbit coupling (methods run: r²SCAN+SOC) used 5.1 vCPU-minutes.", "A calculation may also rest on runs that weren't added for it."]}}